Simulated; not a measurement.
{"material": "amorphous Ta₀.₇Si₀.₃O₂.₀₁N₀.₂₂ on GaN", "family": "amorphous insulators on GaN and silicon carbide", "design": {"channel": "GaN", "host": "Ta", "guest": "Si", "share": 0.3, "nitrogen": 0.1}, "what": "one periodic stack of amorphous Ta₀.₇Si₀.₃O₂.₀₁N₀.₂₂ and GaN(0001), with two interfaces", "formula": "Ga120Ta23H18N129O73Si10", "method": "Quenched from the melt with the learned potential PET-MAD, and partly relaxed in r²SCAN with the channel's inner planes held. The barriers use this stack's line-up, HSE06 edges for the channel, and dielectric-dependent PBE0 edges for the vibrating glass. The channel is two mirrored halves, whose backs are capped with hydrogen and face each other across a gap.", "check_against_measurements": {"summary": "Barriers for holes were compared with 18 photoemission values from three groups, mostly of simple oxides on GaN. A change of insulator within one group's values was 0.63 eV off, against 1.03 eV for predicting no change, but among the metal oxides alone it was hardly better than predicting no change. Barriers for electrons failed the same check (1.6 eV off, no better than no change), and oxynitrides, the interface's own dipole and the other properties are unchecked.", "properties": {"barrier for holes": {"bar": "missed, with an error in a change of 0.63 eV, where 0.5 was allowed and predicting no change gives 1.03", "least_change_taken_as_resolved": "0.65 eV"}}, "failed": {"barrier for electrons": "an error in a change of 1.63 eV, against a bar of 0.50 and 1.60 for predicting no change"}}, "known_limit": "Against 12 measured cases on GaN and SiC, ten of this method's conduction edges were within about 0.8 eV, as often high as low. MgO's was about 3 eV too low, and that of an oxide of Al and Ti 1.5 eV too high. So a change in the barrier for electrons between insulators was no better than predicting none.", "caveats": ["By our own rule, a cell is partly crystallised if its cations' strongest Bragg peak is over half a perfect crystal's. Glassy ones have 0.15 to 0.4 of it, and some lie between.", "The hybrid's gaps of these glasses can miss those of real films by about 2 eV either way. Silica's is 9.9 eV against a measured 8.9 (Afanas'ev and Stesmans, 2000), and MgO's barriers on GaN are 2.3 eV for holes and 0.1 for electrons, against a measured 1.2 and 2.8 (Supardan and colleagues, 2019)."], "against_photoemission": "This very pair wasn't compared. In the check's Ta₂O₅ on GaN, the insulator's conduction edge over the channel's valence edge is 0.78 eV above one group's measured value, and the barrier for holes is 0.44 eV above one group's measured value. Nitrogen moves the valence edge, and this design may miss by another amount.", "quench_ps": 13.8, "partly_crystallised": false, "strongest_bragg_peak_of_the_cations": 0.244, "barriers_ev": {"electrons": 1.464, "holes": 0.954}, "r2scan_gap_at_one_k_point_ev": 2.23, "largest_force_left_ev_angstrom": 0.074, "structure_from_learned_potential": {"lattice_angstrom": [[9.567, 5.524, 0.0], [-9.567, 5.524, 0.0], [0.0, 0.0, 46.754]], "sites_fractional": [["Ga", 0.0043, 0.5014, 0.6009], ["Ga", 0.1705, 0.8354, 0.5993], ["Ga", 0.0015, 0.0019, 0.6047], ["Ga", 0.1683, 0.3333, 0.6003], ["Ga", 0.3341, 0.6676, 0.5995], ["Ga", 0.3319, 0.165, 0.5981], ["Ga", 0.4986, 0.4966, 0.5985], ["Ga", 0.6653, 0.8327, 0.5987], ["Ga", 0.5027, 0.9987, 0.5974], ["Ga", 0.6639, 0.3323, 0.5987], ["Ga", 0.8364, 0.6676, 0.6], ["Ga", 0.8327, 0.1683, 0.5997], ["N", 0.1667, 0.6676, 0.5857], ["N", 0.3366, 0.0014, 0.5852], ["N", 0.1629, 0.1648, 0.5871], ["N", 0.3336, 0.5002, 0.586], ["N", 0.4999, 0.8315, 0.5849], ["N", 0.5006, 0.3319, 0.5847], ["N", 0.6681, 0.6655, 0.5857], ["N", 0.8356, 0.0014, 0.5881], ["N", 0.6668, 0.1684, 0.5856], ["N", 0.8344, 0.4982, 0.5878], ["N", 0.0026, 0.8373, 0.588], ["N", 0.0007, 0.3327, 0.5868], ["Ga", 0.1666, 0.6668, 0.5445], ["Ga", 0.3337, 0.0001, 0.5439], ["Ga", 0.1651, 0.166, 0.5451], ["Ga", 0.3332, 0.4999, 0.5444], ["Ga", 0.4997, 0.8323, 0.5437], ["Ga", 0.5003, 0.3333, 0.5437], ["Ga", 0.6668, 0.6663, 0.5444], ["Ga", 0.8346, 0.0004, 0.5454], ["Ga", 0.6667, 0.167, 0.544], ["Ga", 0.8339, 0.5, 0.545], ["Ga", 0.0005, 0.8349, 0.5454], ["Ga", 0.0002, 0.3335, 0.5449], ["N", 0.0, 0.5, 0.5309], ["N", 0.1667, 0.8333, 0.5309], ["N", 0.0, 0.0, 0.5309], ["N", 0.1667, 0.3333, 0.5309], ["N", 0.3333, 0.6667, 0.5309], ["N", 0.3333, 0.1667, 0.5309], ["N", 0.5, 0.5, 0.5309], ["N", 0.6667, 0.8333, 0.5309], ["N", 0.5, 0.0, 0.5309], ["N", 0.6667, 0.3333, 0.5309], ["N", 0.8333, 0.6667, 0.5309], ["N", 0.8333, 0.1667, 0.5309], ["Ga", 0.0, 0.5, 0.489], ["Ga", 0.1667, 0.8333, 0.489], ["Ga", 0.0, 0.0, 0.489], ["Ga", 0.1667, 0.3333, 0.489], ["Ga", 0.3333, 0.6667, 0.489], ["Ga", 0.3333, 0.1667, 0.489], ["Ga", 0.5, 0.5, 0.489], ["Ga", 0.6667, 0.8333, 0.489], ["Ga", 0.5, 0.0, 0.489], ["Ga", 0.6667, 0.3333, 0.489], ["Ga", 0.8333, 0.6667, 0.489], ["Ga", 0.8333, 0.1667, 0.489], ["N", 0.1667, 0.6667, 0.4753], ["N", 0.3333, 1.0, 0.4753], ["N", 0.1667, 0.1667, 0.4753], ["N", 0.3333, 0.5, 0.4753], ["N", 0.5, 0.8333, 0.4753], ["N", 0.5, 0.3333, 0.4753], ["N", 0.6667, 0.6667, 0.4753], ["N", 0.8333, 1.0, 0.4753], ["N", 0.6667, 0.1667, 0.4753], ["N", 0.8333, 0.5, 0.4753], ["N", 0.0, 0.8333, 0.4753], ["N", 1.0, 0.3333, 0.4753], ["Ga", 0.1667, 0.6667, 0.4335], ["Ga", 0.3333, 1.0, 0.4335], ["Ga", 0.1667, 0.1667, 0.4335], ["Ga", 0.3333, 0.5, 0.4335], ["Ga", 0.5, 0.8333, 0.4335], ["Ga", 0.5, 0.3333, 0.4335], ["Ga", 0.6667, 0.6667, 0.4335], ["Ga", 0.8333, 1.0, 0.4335], ["Ga", 0.6667, 0.1667, 0.4335], ["Ga", 0.8333, 0.5, 0.4335], ["Ga", 0.0, 0.8333, 0.4335], ["Ga", 1.0, 0.3333, 0.4335], ["N", 0.0, 0.5, 0.4198], ["N", 0.1667, 0.8333, 0.4198], ["N", 0.0, 0.0, 0.4198], ["N", 0.1667, 0.3333, 0.4198], ["N", 0.3333, 0.6667, 0.4198], ["N", 0.3333, 0.1667, 0.4198], ["N", 0.5, 0.5, 0.4198], ["N", 0.6667, 0.8333, 0.4198], ["N", 0.5, 0.0, 0.4198], ["N", 0.6667, 0.3333, 0.4198], ["N", 0.8333, 0.6667, 0.4198], ["N", 0.8333, 0.1667, 0.4198], ["Ga", 0.0, 0.5, 0.3779], ["Ga", 0.1667, 0.8333, 0.3779], ["Ga", 0.0, 0.0, 0.3779], ["Ga", 0.1667, 0.3333, 0.3779], ["Ga", 0.3333, 0.6667, 0.3779], ["Ga", 0.3333, 0.1667, 0.3779], ["Ga", 0.5, 0.5, 0.3779], ["Ga", 0.6667, 0.8333, 0.3779], ["Ga", 0.5, 0.0, 0.3779], ["Ga", 0.6667, 0.3333, 0.3779], ["Ga", 0.8333, 0.6667, 0.3779], ["Ga", 0.8333, 0.1667, 0.3779], ["N", 0.1667, 0.6667, 0.3642], ["N", 0.3333, 1.0, 0.3642], ["N", 0.1667, 0.1667, 0.3642], ["N", 0.3333, 0.5, 0.3642], ["N", 0.5, 0.8333, 0.3642], ["N", 0.5, 0.3333, 0.3642], ["N", 0.6667, 0.6667, 0.3642], ["N", 0.8333, 1.0, 0.3642], ["N", 0.6667, 0.1667, 0.3642], ["N", 0.8333, 0.5, 0.3642], ["N", 0.0, 0.8333, 0.3642], ["N", 1.0, 0.3333, 0.3642], ["H", 0.3333, 1.0, 0.3424], ["H", 0.1667, 0.1667, 0.3424], ["H", 0.3333, 0.5, 0.3424], ["H", 0.5, 0.8333, 0.3424], ["H", 0.6667, 0.6667, 0.3424], ["H", 0.6667, 0.1667, 0.3424], ["H", 0.8333, 0.5, 0.3424], ["H", 0.0, 0.8333, 0.3424], ["H", 1.0, 0.3333, 0.3424], ["Ga", 0.9993, 0.5002, 0.9999], ["Ga", 0.1688, 0.8341, 0.0014], ["Ga", 0.0001, 0.9984, 0.9995], ["Ga", 0.1663, 0.3327, 0.0018], ["Ga", 0.3312, 0.6666, 0.0002], ["Ga", 0.3305, 0.1656, 0.0016], ["Ga", 0.499, 0.4991, 0.9983], ["Ga", 0.6581, 0.8296, 0.997], ["Ga", 0.4997, 0.0053, 0.9999], ["Ga", 0.6673, 0.338, 0.0029], ["Ga", 0.8336, 0.6717, 0.9989], ["Ga", 0.8313, 0.1678, 0.0009], ["N", 0.1657, 0.6654, 0.0142], ["N", 0.3337, 0.002, 0.0145], ["N", 0.1635, 0.1655, 0.0143], ["N", 0.3351, 0.5011, 0.0137], ["N", 0.4964, 0.8359, 0.0129], ["N", 0.4977, 0.3346, 0.0142], ["N", 0.6627, 0.6665, 0.0124], ["N", 0.8282, 0.9962, 0.0117], ["N", 0.6657, 0.1689, 0.0152], ["N", 0.8363, 0.5062, 0.0135], ["N", 0.0019, 0.8334, 0.0142], ["N", 0.9988, 0.3331, 0.0142], ["Ga", 0.1667, 0.6664, 0.0556], ["Ga", 0.3339, 0.0003, 0.0559], ["Ga", 0.1658, 0.166, 0.0558], ["Ga", 0.3345, 0.5005, 0.0554], ["Ga", 0.5, 0.8338, 0.0549], ["Ga", 0.4995, 0.3341, 0.0557], ["Ga", 0.666, 0.6667, 0.0545], ["Ga", 0.8322, 0.9987, 0.0545], ["Ga", 0.6663, 0.1664, 0.0561], ["Ga", 0.8347, 0.5018, 0.0554], ["Ga", 0.0002, 0.833, 0.0555], ["Ga", 0.9997, 0.3334, 0.0557], ["N", 0.0, 0.5, 0.0692], ["N", 0.1667, 0.8333, 0.0692], ["N", 0.0, 0.0, 0.0692], ["N", 0.1667, 0.3333, 0.0692], ["N", 0.3333, 0.6667, 0.0692], ["N", 0.3333, 0.1667, 0.0692], ["N", 0.5, 0.5, 0.0692], ["N", 0.6667, 0.8333, 0.0692], ["N", 0.5, 0.0, 0.0692], ["N", 0.6667, 0.3333, 0.0692], ["N", 0.8333, 0.6667, 0.0692], ["N", 0.8333, 0.1667, 0.0692], ["Ga", 0.0, 0.5, 0.1111], ["Ga", 0.1667, 0.8333, 0.1111], ["Ga", 0.0, 0.0, 0.1111], ["Ga", 0.1667, 0.3333, 0.1111], ["Ga", 0.3333, 0.6667, 0.1111], ["Ga", 0.3333, 0.1667, 0.1111], ["Ga", 0.5, 0.5, 0.1111], ["Ga", 0.6667, 0.8333, 0.1111], ["Ga", 0.5, 0.0, 0.1111], ["Ga", 0.6667, 0.3333, 0.1111], ["Ga", 0.8333, 0.6667, 0.1111], ["Ga", 0.8333, 0.1667, 0.1111], ["N", 0.1667, 0.6667, 0.1248], ["N", 0.3333, 1.0, 0.1248], ["N", 0.1667, 0.1667, 0.1248], ["N", 0.3333, 0.5, 0.1248], ["N", 0.5, 0.8333, 0.1248], ["N", 0.5, 0.3333, 0.1248], ["N", 0.6667, 0.6667, 0.1248], ["N", 0.8333, 1.0, 0.1248], ["N", 0.6667, 0.1667, 0.1248], ["N", 0.8333, 0.5, 0.1248], ["N", 0.0, 0.8333, 0.1248], ["N", 1.0, 0.3333, 0.1248], ["Ga", 0.1667, 0.6667, 0.1666], ["Ga", 0.3333, 1.0, 0.1666], ["Ga", 0.1667, 0.1667, 0.1666], ["Ga", 0.3333, 0.5, 0.1666], ["Ga", 0.5, 0.8333, 0.1666], ["Ga", 0.5, 0.3333, 0.1666], ["Ga", 0.6667, 0.6667, 0.1666], ["Ga", 0.8333, 1.0, 0.1666], ["Ga", 0.6667, 0.1667, 0.1666], ["Ga", 0.8333, 0.5, 0.1666], ["Ga", 0.0, 0.8333, 0.1666], ["Ga", 1.0, 0.3333, 0.1666], ["N", 0.0, 0.5, 0.1803], ["N", 0.1667, 0.8333, 0.1803], ["N", 0.0, 0.0, 0.1803], ["N", 0.1667, 0.3333, 0.1803], ["N", 0.3333, 0.6667, 0.1803], ["N", 0.3333, 0.1667, 0.1803], ["N", 0.5, 0.5, 0.1803], ["N", 0.6667, 0.8333, 0.1803], ["N", 0.5, 0.0, 0.1803], ["N", 0.6667, 0.3333, 0.1803], ["N", 0.8333, 0.6667, 0.1803], ["N", 0.8333, 0.1667, 0.1803], ["Ga", 0.0, 0.5, 0.2222], ["Ga", 0.1667, 0.8333, 0.2222], ["Ga", 0.0, 0.0, 0.2222], ["Ga", 0.1667, 0.3333, 0.2222], ["Ga", 0.3333, 0.6667, 0.2222], ["Ga", 0.3333, 0.1667, 0.2222], ["Ga", 0.5, 0.5, 0.2222], ["Ga", 0.6667, 0.8333, 0.2222], ["Ga", 0.5, 0.0, 0.2222], ["Ga", 0.6667, 0.3333, 0.2222], ["Ga", 0.8333, 0.6667, 0.2222], ["Ga", 0.8333, 0.1667, 0.2222], ["N", 0.1667, 0.6667, 0.2359], ["N", 0.3333, 1.0, 0.2359], ["N", 0.1667, 0.1667, 0.2359], ["N", 0.3333, 0.5, 0.2359], ["N", 0.5, 0.8333, 0.2359], ["N", 0.5, 0.3333, 0.2359], ["N", 0.6667, 0.6667, 0.2359], ["N", 0.8333, 1.0, 0.2359], ["N", 0.6667, 0.1667, 0.2359], ["N", 0.8333, 0.5, 0.2359], ["N", 0.0, 0.8333, 0.2359], ["N", 1.0, 0.3333, 0.2359], ["H", 0.3333, 1.0, 0.2577], ["H", 0.1667, 0.1667, 0.2577], ["H", 0.3333, 0.5, 0.2577], ["H", 0.5, 0.8333, 0.2577], ["H", 0.6667, 0.6667, 0.2577], ["H", 0.6667, 0.1667, 0.2577], ["H", 0.8333, 0.5, 0.2577], ["H", 0.0, 0.8333, 0.2577], ["H", 1.0, 0.3333, 0.2577], ["O", 0.2217, 0.8664, 0.7894], ["Ta", 0.1551, 0.4736, 0.9407], ["O", 0.0333, 0.8158, 0.9228], ["N", 0.6315, 0.6477, 0.6939], ["Ta", 0.4122, 0.3087, 0.9358], ["O", 0.1482, 0.6632, 0.9049], ["O", 0.6747, 0.3508, 0.9634], ["Ta", 0.4131, 0.3669, 0.763], ["O", 0.9315, 0.5303, 0.7606], ["O", 0.0097, 0.0188, 0.6442], ["O", 0.4045, 0.363, 0.803], ["O", 0.9875, 0.1395, 0.6937], ["Si", 0.0483, 0.2093, 0.7693], ["O", 0.2177, 0.8421, 0.9634], ["Ta", 0.7922, 0.5889, 0.8479], ["N", 0.6824, 0.8205, 0.7342], ["O", 0.7878, 0.7591, 0.7824], ["Ta", 0.2022, 0.3762, 0.8806], ["O", 0.3839, 0.7384, 0.8058], ["O", 0.0381, 0.5099, 0.6393], ["O", 0.5264, 0.2585, 0.915], ["O", 0.8108, 0.1912, 0.9625], ["Ta", 0.8058, 0.6006, 0.77], ["Ta", 0.9383, 0.0652, 0.8376], ["O", 0.8135, 0.3113, 0.7917], ["N", 0.5407, 0.0965, 0.8681], ["O", 0.5985, 0.8035, 0.9589], ["Si", 0.9626, 0.4157, 0.7753], ["O", 0.2202, 0.8678, 0.6374], ["O", 0.8933, 0.8726, 0.6917], ["O", 0.0517, 0.4253, 0.6926], ["Ta", 0.2459, 0.5834, 0.8246], ["O", 0.9979, 0.9517, 0.8294], ["O", 0.7241, 0.399, 0.8596], ["O", 0.787, 0.723, 0.8721], ["N", 0.5153, 0.4792, 0.6388], ["Ta", 0.182, 0.5052, 0.66], ["O", 0.3177, 0.6395, 0.9603], ["O", 0.8408, 0.6879, 0.7327], ["O", 0.3457, 0.9645, 0.7278], ["O", 0.2273, 0.7622, 0.6914], ["Si", 0.1087, 0.629, 0.8709], ["N", 0.2282, 0.7284, 0.8456], ["O", 0.7977, 0.1817, 0.6382], ["O", 0.5258, 0.0483, 0.8072], ["O", 0.0981, 0.4892, 0.7971], ["O", 0.4556, 0.2974, 0.6856], ["Ta", 0.4754, 0.668, 0.7159], ["Si", 0.927, 0.845, 0.9422], ["N", 0.3267, 0.6804, 0.6401], ["Ta", 0.6611, 0.6555, 0.6536], ["O", 0.7588, 0.9683, 0.8097], ["Ta", 0.3325, 0.8905, 0.8173], ["Ta", 0.3904, 0.1262, 0.873], ["O", 0.0662, 0.357, 0.9085], ["O", 0.8074, 0.184, 0.8403], ["O", 0.8388, 0.8775, 0.9191], ["O", 0.293, 0.0098, 0.8428], ["Ta", 0.3491, 0.8449, 0.6581], ["O", 0.5229, 0.0494, 0.9609], ["Ta", 0.3511, 0.1156, 0.7052], ["Si", 0.0152, 0.0197, 0.6784], ["N", 0.7498, 0.2079, 0.6968], ["Ta", 0.713, 0.1179, 0.801], ["O", 0.3218, 0.5534, 0.9117], ["Si", 0.4751, 0.3192, 0.6514], ["Si", 0.3468, 0.8264, 0.7171], ["O", 0.2119, 0.2748, 0.7624], ["Ta", 0.9319, 0.2597, 0.7099], ["Ta", 0.4702, 0.7332, 0.9286], ["O", 0.5938, 0.7647, 0.8975], ["O", 0.026, 0.5021, 0.9606], ["O", 0.4036, 0.2238, 0.7394], ["O", 0.8562, 0.6044, 0.8105], ["O", 0.7076, 0.0487, 0.7641], ["O", 0.9618, 0.0476, 0.7561], ["O", 0.3267, 0.1703, 0.9621], ["O", 0.6203, 0.3012, 0.6423], ["O", 0.4874, 0.4711, 0.958], ["Ta", 0.6538, 0.1598, 0.6617], ["O", 0.3445, 0.1907, 0.6365], ["O", 0.5275, 0.9847, 0.6375], ["O", 0.108, 0.4839, 0.8616], ["O", 0.8123, 0.9714, 0.8692], ["O", 0.2926, 0.3023, 0.906], ["O", 0.8326, 0.707, 0.9611], ["O", 0.0051, 0.1959, 0.8025], ["O", 0.4055, 0.852, 0.9198], ["O", 0.1717, 0.3443, 0.9623], ["Ta", 0.2149, 0.8426, 0.9246], ["N", 0.3303, 0.4841, 0.8455], ["O", 0.6494, 0.8024, 0.6376], ["O", 0.2833, 0.0136, 0.9044], ["O", 0.8248, 0.6683, 0.6396], ["O", 0.4485, 0.0616, 0.6781], ["O", 0.3576, 0.7216, 0.7395], ["O", 0.7685, 0.2306, 0.9075], ["O", 0.6043, 0.5371, 0.8361], ["O", 0.9643, 0.6245, 0.8656], ["O", 0.4155, 0.2965, 0.8569], ["Si", 0.7588, 0.8346, 0.8891], ["O", 0.1823, 0.3636, 0.6397], ["Ta", 0.7238, 0.2347, 0.8695], ["Ta", 0.6706, 0.2036, 0.9438], ["Ta", 0.7793, 0.9154, 0.7681], ["O", 0.478, 0.8441, 0.6955], ["O", 0.0907, 0.2112, 0.8612], ["O", 0.4396, 0.5274, 0.7447], ["O", 0.3379, 0.5537, 0.69], ["Si", 0.4405, 0.4241, 0.8356], ["N", 0.9851, 0.3062, 0.7513], ["Si", 0.7736, 0.7629, 0.7137], ["O", 0.1688, 0.0533, 0.6924], ["O", 0.0126, 0.9837, 0.9613], ["O", 0.6255, 0.456, 0.7667]]}, "structure_after_r2scan": {"lattice_angstrom": [[9.567, 5.524, 0.0], [-9.567, 5.524, 0.0], [0.0, 0.0, 46.754]], "sites_fractional": [["Ga", 0.0072, 0.5013, 0.6016], ["Ga", 0.1728, 0.8357, 0.5996], ["Ga", 0.0039, 0.0019, 0.6048], ["Ga", 0.1707, 0.3339, 0.6004], ["Ga", 0.3356, 0.6677, 0.6], ["Ga", 0.3345, 0.1658, 0.5984], ["Ga", 0.5011, 0.4965, 0.5987], ["Ga", 0.6671, 0.8329, 0.599], ["Ga", 0.5048, 0.9991, 0.5977], ["Ga", 0.6661, 0.332, 0.5992], ["Ga", 0.8392, 0.6677, 0.5999], ["Ga", 0.8347, 0.1679, 0.6001], ["N", 0.1683, 0.6677, 0.5859], ["N", 0.3388, 0.0019, 0.5854], ["N", 0.1654, 0.1651, 0.5873], ["N", 0.336, 0.5007, 0.5862], ["N", 0.5018, 0.8318, 0.5851], ["N", 0.5031, 0.3321, 0.5847], ["N", 0.6703, 0.6659, 0.5858], ["N", 0.8378, 0.0012, 0.5882], ["N", 0.6689, 0.1686, 0.5856], ["N", 0.8369, 0.4979, 0.588], ["N", 0.005, 0.8377, 0.588], ["N", 0.0028, 0.3328, 0.587], ["Ga", 0.1668, 0.6668, 0.5446], ["Ga", 0.334, 0.0002, 0.5441], ["Ga", 0.1654, 0.1661, 0.5452], ["Ga", 0.3335, 0.5002, 0.5446], ["Ga", 0.4998, 0.8324, 0.5439], ["Ga", 0.5005, 0.3333, 0.5438], ["Ga", 0.667, 0.6664, 0.5444], ["Ga", 0.8349, 0.0004, 0.5455], ["Ga", 0.667, 0.1672, 0.5441], ["Ga", 0.8342, 0.4998, 0.5451], ["Ga", 0.001, 0.835, 0.5454], ["Ga", 0.0007, 0.3336, 0.5451], ["N", 0.0, 0.5, 0.5309], ["N", 0.1667, 0.8333, 0.5309], ["N", 0.0, 0.0, 0.5309], ["N", 0.1667, 0.3333, 0.5309], ["N", 0.3333, 0.6667, 0.5309], ["N", 0.3333, 0.1667, 0.5309], ["N", 0.5, 0.5, 0.5309], ["N", 0.6667, 0.8333, 0.5309], ["N", 0.5, 0.0, 0.5309], ["N", 0.6667, 0.3333, 0.5309], ["N", 0.8333, 0.6667, 0.5309], ["N", 0.8333, 0.1667, 0.5309], ["Ga", 0.0, 0.5, 0.489], ["Ga", 0.1667, 0.8333, 0.489], ["Ga", 0.0, 0.0, 0.489], ["Ga", 0.1667, 0.3333, 0.489], ["Ga", 0.3333, 0.6667, 0.489], ["Ga", 0.3333, 0.1667, 0.489], ["Ga", 0.5, 0.5, 0.489], ["Ga", 0.6667, 0.8333, 0.489], ["Ga", 0.5, 0.0, 0.489], ["Ga", 0.6667, 0.3333, 0.489], ["Ga", 0.8333, 0.6667, 0.489], ["Ga", 0.8333, 0.1667, 0.489], ["N", 0.1667, 0.6667, 0.4753], ["N", 0.3333, 1.0, 0.4753], ["N", 0.1667, 0.1667, 0.4753], ["N", 0.3333, 0.5, 0.4753], ["N", 0.5, 0.8333, 0.4753], ["N", 0.5, 0.3333, 0.4753], ["N", 0.6667, 0.6667, 0.4753], ["N", 0.8333, 1.0, 0.4753], ["N", 0.6667, 0.1667, 0.4753], ["N", 0.8333, 0.5, 0.4753], ["N", 0.0, 0.8333, 0.4753], ["N", 1.0, 0.3333, 0.4753], ["Ga", 0.1667, 0.6667, 0.4335], ["Ga", 0.3333, 1.0, 0.4335], ["Ga", 0.1667, 0.1667, 0.4335], ["Ga", 0.3333, 0.5, 0.4335], ["Ga", 0.5, 0.8333, 0.4335], ["Ga", 0.5, 0.3333, 0.4335], ["Ga", 0.6667, 0.6667, 0.4335], ["Ga", 0.8333, 1.0, 0.4335], ["Ga", 0.6667, 0.1667, 0.4335], ["Ga", 0.8333, 0.5, 0.4335], ["Ga", 0.0, 0.8333, 0.4335], ["Ga", 1.0, 0.3333, 0.4335], ["N", 0.0, 0.5, 0.4198], ["N", 0.1667, 0.8333, 0.4198], ["N", 0.0, 0.0, 0.4198], ["N", 0.1667, 0.3333, 0.4198], ["N", 0.3333, 0.6667, 0.4198], ["N", 0.3333, 0.1667, 0.4198], ["N", 0.5, 0.5, 0.4198], ["N", 0.6667, 0.8333, 0.4198], ["N", 0.5, 0.0, 0.4198], ["N", 0.6667, 0.3333, 0.4198], ["N", 0.8333, 0.6667, 0.4198], ["N", 0.8333, 0.1667, 0.4198], ["Ga", 0.0, 0.5, 0.3779], ["Ga", 0.1667, 0.8333, 0.3779], ["Ga", 0.0, 0.0, 0.3779], ["Ga", 0.1667, 0.3333, 0.3779], ["Ga", 0.3333, 0.6667, 0.3779], ["Ga", 0.3333, 0.1667, 0.3779], ["Ga", 0.5, 0.5, 0.3779], ["Ga", 0.6667, 0.8333, 0.3779], ["Ga", 0.5, 0.0, 0.3779], ["Ga", 0.6667, 0.3333, 0.3779], ["Ga", 0.8333, 0.6667, 0.3779], ["Ga", 0.8333, 0.1667, 0.3779], ["N", 0.1667, 0.6667, 0.3642], ["N", 0.3333, 1.0, 0.3642], ["N", 0.1667, 0.1667, 0.3642], ["N", 0.3333, 0.5, 0.3642], ["N", 0.5, 0.8333, 0.3642], ["N", 0.5, 0.3333, 0.3642], ["N", 0.6667, 0.6667, 0.3642], ["N", 0.8333, 1.0, 0.3642], ["N", 0.6667, 0.1667, 0.3642], ["N", 0.8333, 0.5, 0.3642], ["N", 0.0, 0.8333, 0.3642], ["N", 1.0, 0.3333, 0.3642], ["H", 0.3333, 1.0, 0.3424], ["H", 0.1667, 0.1667, 0.3424], ["H", 0.3333, 0.5, 0.3424], ["H", 0.5, 0.8333, 0.3424], ["H", 0.6667, 0.6667, 0.3424], ["H", 0.6667, 0.1667, 0.3424], ["H", 0.8333, 0.5, 0.3424], ["H", 0.0, 0.8333, 0.3424], ["H", 1.0, 0.3333, 0.3424], ["Ga", 0.9982, 0.499, 0.9999], ["Ga", 0.1679, 0.8331, 0.0015], ["Ga", 0.9986, 0.9968, 0.999], ["Ga", 0.1646, 0.332, 0.0026], ["Ga", 0.3293, 0.6645, 0.0002], ["Ga", 0.329, 0.1651, 0.0017], ["Ga", 0.4977, 0.4991, 0.9983], ["Ga", 0.6568, 0.828, 0.997], ["Ga", 0.498, 0.002, 1.0], ["Ga", 0.6621, 0.335, 0.0015], ["Ga", 0.8324, 0.6703, 0.9989], ["Ga", 0.8301, 0.17, 0.0008], ["N", 0.1644, 0.6645, 0.0143], ["N", 0.3333, 0.0015, 0.0143], ["N", 0.1619, 0.1635, 0.0142], ["N", 0.3343, 0.5004, 0.0139], ["N", 0.4952, 0.8337, 0.013], ["N", 0.4956, 0.3343, 0.0142], ["N", 0.6627, 0.666, 0.0126], ["N", 0.8274, 0.9972, 0.0112], ["N", 0.6626, 0.168, 0.0149], ["N", 0.832, 0.502, 0.0126], ["N", 0.0008, 0.8321, 0.0142], ["N", 0.9975, 0.3331, 0.0147], ["Ga", 0.1665, 0.6662, 0.0556], ["Ga", 0.3339, 0.0003, 0.0558], ["Ga", 0.1656, 0.1657, 0.0557], ["Ga", 0.3346, 0.5006, 0.0555], ["Ga", 0.4997, 0.8335, 0.0549], ["Ga", 0.4994, 0.3342, 0.0557], ["Ga", 0.6658, 0.6666, 0.0546], ["Ga", 0.8321, 0.999, 0.0543], ["Ga", 0.6659, 0.1667, 0.0559], ["Ga", 0.8337, 0.501, 0.055], ["Ga", 0.0, 0.8329, 0.0554], ["Ga", 0.9994, 0.3336, 0.0559], ["N", 0.0, 0.5, 0.0692], ["N", 0.1667, 0.8333, 0.0692], ["N", 0.0, 0.0, 0.0692], ["N", 0.1667, 0.3333, 0.0692], ["N", 0.3333, 0.6667, 0.0692], ["N", 0.3333, 0.1667, 0.0692], ["N", 0.5, 0.5, 0.0692], ["N", 0.6667, 0.8333, 0.0692], ["N", 0.5, 0.0, 0.0692], ["N", 0.6667, 0.3333, 0.0692], ["N", 0.8333, 0.6667, 0.0692], ["N", 0.8333, 0.1667, 0.0692], ["Ga", 0.0, 0.5, 0.1111], ["Ga", 0.1667, 0.8333, 0.1111], ["Ga", 0.0, 0.0, 0.1111], ["Ga", 0.1667, 0.3333, 0.1111], ["Ga", 0.3333, 0.6667, 0.1111], ["Ga", 0.3333, 0.1667, 0.1111], ["Ga", 0.5, 0.5, 0.1111], ["Ga", 0.6667, 0.8333, 0.1111], ["Ga", 0.5, 0.0, 0.1111], ["Ga", 0.6667, 0.3333, 0.1111], ["Ga", 0.8333, 0.6667, 0.1111], ["Ga", 0.8333, 0.1667, 0.1111], ["N", 0.1667, 0.6667, 0.1248], ["N", 0.3333, 1.0, 0.1248], ["N", 0.1667, 0.1667, 0.1248], ["N", 0.3333, 0.5, 0.1248], ["N", 0.5, 0.8333, 0.1248], ["N", 0.5, 0.3333, 0.1248], ["N", 0.6667, 0.6667, 0.1248], ["N", 0.8333, 1.0, 0.1248], ["N", 0.6667, 0.1667, 0.1248], ["N", 0.8333, 0.5, 0.1248], ["N", 0.0, 0.8333, 0.1248], ["N", 1.0, 0.3333, 0.1248], ["Ga", 0.1667, 0.6667, 0.1666], ["Ga", 0.3333, 1.0, 0.1666], ["Ga", 0.1667, 0.1667, 0.1666], ["Ga", 0.3333, 0.5, 0.1666], ["Ga", 0.5, 0.8333, 0.1666], ["Ga", 0.5, 0.3333, 0.1666], ["Ga", 0.6667, 0.6667, 0.1666], ["Ga", 0.8333, 1.0, 0.1666], ["Ga", 0.6667, 0.1667, 0.1666], ["Ga", 0.8333, 0.5, 0.1666], ["Ga", 0.0, 0.8333, 0.1666], ["Ga", 1.0, 0.3333, 0.1666], ["N", 0.0, 0.5, 0.1803], ["N", 0.1667, 0.8333, 0.1803], ["N", 0.0, 0.0, 0.1803], ["N", 0.1667, 0.3333, 0.1803], ["N", 0.3333, 0.6667, 0.1803], ["N", 0.3333, 0.1667, 0.1803], ["N", 0.5, 0.5, 0.1803], ["N", 0.6667, 0.8333, 0.1803], ["N", 0.5, 0.0, 0.1803], ["N", 0.6667, 0.3333, 0.1803], ["N", 0.8333, 0.6667, 0.1803], ["N", 0.8333, 0.1667, 0.1803], ["Ga", 0.0, 0.5, 0.2222], ["Ga", 0.1667, 0.8333, 0.2222], ["Ga", 0.0, 0.0, 0.2222], ["Ga", 0.1667, 0.3333, 0.2222], ["Ga", 0.3333, 0.6667, 0.2222], ["Ga", 0.3333, 0.1667, 0.2222], ["Ga", 0.5, 0.5, 0.2222], ["Ga", 0.6667, 0.8333, 0.2222], ["Ga", 0.5, 0.0, 0.2222], ["Ga", 0.6667, 0.3333, 0.2222], ["Ga", 0.8333, 0.6667, 0.2222], ["Ga", 0.8333, 0.1667, 0.2222], ["N", 0.1667, 0.6667, 0.2359], ["N", 0.3333, 1.0, 0.2359], ["N", 0.1667, 0.1667, 0.2359], ["N", 0.3333, 0.5, 0.2359], ["N", 0.5, 0.8333, 0.2359], ["N", 0.5, 0.3333, 0.2359], ["N", 0.6667, 0.6667, 0.2359], ["N", 0.8333, 1.0, 0.2359], ["N", 0.6667, 0.1667, 0.2359], ["N", 0.8333, 0.5, 0.2359], ["N", 0.0, 0.8333, 0.2359], ["N", 1.0, 0.3333, 0.2359], ["H", 0.3333, 1.0, 0.2577], ["H", 0.1667, 0.1667, 0.2577], ["H", 0.3333, 0.5, 0.2577], ["H", 0.5, 0.8333, 0.2577], ["H", 0.6667, 0.6667, 0.2577], ["H", 0.6667, 0.1667, 0.2577], ["H", 0.8333, 0.5, 0.2577], ["H", 0.0, 0.8333, 0.2577], ["H", 1.0, 0.3333, 0.2577], ["O", 0.201, 0.8308, 0.7906], ["Ta", 0.1494, 0.4676, 0.941], ["O", 0.0342, 0.8052, 0.9229], ["N", 0.6404, 0.6465, 0.6935], ["Ta", 0.4363, 0.3087, 0.9372], ["O", 0.1415, 0.6408, 0.907], ["O", 0.6352, 0.3312, 0.9616], ["Ta", 0.4187, 0.3698, 0.7632], ["O", 0.9293, 0.5146, 0.762], ["O", 0.0143, 0.015, 0.6444], ["O", 0.4047, 0.3623, 0.803], ["O", 0.9878, 0.1319, 0.6934], ["Si", 0.0541, 0.2023, 0.7695], ["O", 0.2212, 0.84, 0.9637], ["Ta", 0.7876, 0.5688, 0.8493], ["N", 0.6927, 0.8137, 0.7342], ["O", 0.8048, 0.758, 0.7824], ["Ta", 0.2025, 0.3551, 0.8834], ["O", 0.3669, 0.7067, 0.8069], ["O", 0.0449, 0.5078, 0.6398], ["O", 0.533, 0.2406, 0.9132], ["O", 0.8096, 0.2118, 0.9635], ["Ta", 0.8115, 0.5936, 0.7707], ["Ta", 0.9396, 0.0513, 0.8384], ["O", 0.7992, 0.2874, 0.7915], ["N", 0.5392, 0.0761, 0.8665], ["O", 0.5976, 0.7955, 0.9591], ["Si", 0.952, 0.395, 0.7768], ["O", 0.224, 0.8659, 0.6375], ["O", 0.9045, 0.8665, 0.6921], ["O", 0.0617, 0.4211, 0.6937], ["Ta", 0.2325, 0.5546, 0.827], ["O", 0.9936, 0.9328, 0.8312], ["O", 0.7195, 0.3764, 0.8601], ["O", 0.7878, 0.7072, 0.8732], ["N", 0.5216, 0.4796, 0.6388], ["Ta", 0.1887, 0.5026, 0.6608], ["O", 0.3148, 0.6316, 0.9607], ["O", 0.845, 0.6752, 0.7325], ["O", 0.3639, 0.974, 0.7284], ["O", 0.2411, 0.77, 0.6925], ["Si", 0.1017, 0.6052, 0.8729], ["N", 0.2208, 0.7046, 0.8477], ["O", 0.8016, 0.1806, 0.6383], ["O", 0.5108, 0.0147, 0.806], ["O", 0.081, 0.4619, 0.7999], ["O", 0.4648, 0.3002, 0.6859], ["Ta", 0.4877, 0.6722, 0.7161], ["Si", 0.9283, 0.8372, 0.9418], ["N", 0.3313, 0.6797, 0.6405], ["Ta", 0.6674, 0.6567, 0.6534], ["O", 0.7606, 0.9544, 0.809], ["Ta", 0.3186, 0.8599, 0.8175], ["Ta", 0.3881, 0.1044, 0.8722], ["O", 0.0644, 0.3375, 0.9104], ["O", 0.8042, 0.1639, 0.8393], ["O", 0.8411, 0.8703, 0.9185], ["O", 0.2859, 0.9835, 0.8432], ["Ta", 0.3544, 0.8453, 0.6583], ["O", 0.5247, 0.0347, 0.9604], ["Ta", 0.3594, 0.1193, 0.7056], ["Si", 0.0213, 0.0156, 0.6786], ["N", 0.7577, 0.2104, 0.6971], ["Ta", 0.7006, 0.0936, 0.801], ["O", 0.3172, 0.5384, 0.9123], ["Si", 0.4824, 0.3201, 0.6516], ["Si", 0.3654, 0.8365, 0.7173], ["O", 0.2174, 0.2773, 0.7615], ["Ta", 0.9374, 0.2543, 0.7104], ["Ta", 0.4683, 0.7174, 0.9289], ["O", 0.592, 0.7448, 0.898], ["O", 0.0242, 0.5036, 0.9608], ["O", 0.4106, 0.2267, 0.7397], ["O", 0.8498, 0.5872, 0.8118], ["O", 0.7092, 0.0339, 0.7639], ["O", 0.9729, 0.0429, 0.7551], ["O", 0.3313, 0.1698, 0.962], ["O", 0.6266, 0.3021, 0.6422], ["O", 0.4884, 0.4737, 0.958], ["Ta", 0.6587, 0.1594, 0.6623], ["O", 0.3514, 0.1918, 0.6367], ["O", 0.5297, 0.9841, 0.6374], ["O", 0.1014, 0.4598, 0.864], ["O", 0.8037, 0.953, 0.8685], ["O", 0.3114, 0.2988, 0.9077], ["O", 0.8331, 0.6993, 0.9608], ["O", 0.0162, 0.1792, 0.8031], ["O", 0.403, 0.8348, 0.9191], ["O", 0.1629, 0.3403, 0.9636], ["Ta", 0.2138, 0.8275, 0.925], ["N", 0.3229, 0.4612, 0.8479], ["O", 0.6532, 0.8031, 0.6378], ["O", 0.2865, 0.9977, 0.9046], ["O", 0.8304, 0.6684, 0.6394], ["O", 0.4571, 0.0665, 0.6781], ["O", 0.3774, 0.7328, 0.7397], ["O", 0.7605, 0.1973, 0.9075], ["O", 0.598, 0.5181, 0.8392], ["O", 0.9567, 0.5993, 0.8678], ["O", 0.4051, 0.2698, 0.8555], ["Si", 0.7568, 0.8193, 0.889], ["O", 0.19, 0.3635, 0.6399], ["Ta", 0.7225, 0.2134, 0.8694], ["Ta", 0.6597, 0.1915, 0.9422], ["Ta", 0.7927, 0.9117, 0.7681], ["O", 0.492, 0.8513, 0.6949], ["O", 0.0876, 0.189, 0.8639], ["O", 0.4464, 0.5299, 0.7445], ["O", 0.3489, 0.5593, 0.6897], ["Si", 0.4347, 0.4061, 0.8368], ["N", 0.9827, 0.2936, 0.7524], ["Si", 0.7833, 0.7553, 0.7137], ["O", 0.1766, 0.0543, 0.6922], ["O", 0.0123, 0.9757, 0.9612], ["O", 0.6284, 0.4549, 0.7675]]}, "definitions": "The barrier for holes is the channel's valence edge less the insulator's, and that for electrons is the insulator's conduction edge less the channel's. By our own rule, the glass's valence edge passes over one filled level for every 20 anions, which in oxides usually puts it 0.2 to 0.7 eV under the highest, and with nitrogen can put it further. Its conduction edge passes over up to as many empty levels that are spread over fewer than ten atoms.", "run_times": ["r²SCAN and HSE06 on the channel's crystal (4 atoms): 11 s on 16 vCPUs (Intel Xeon).", "melt, quench and vibrations of the glass with PET-MAD, 6 runs (107 atoms): 1,890 to 1,976 s each on 4 vCPUs (AMD EPYC).", "r²SCAN relaxation of the glass in the DFT code, 6 runs (107 atoms): 198 to 569 s each on 16 vCPUs (Intel Xeon).", "levels of the glass in the DFT code, once with HSE06 and twice with dielectric-dependent PBE0, 6 runs (107 atoms): 287 to 673 s each on 16 vCPUs (Intel Xeon).", "melt and quench of the insulator on the channel with PET-MAD, 10 runs (283 atoms): 1,094 to 1,608 s each on 16 vCPUs (AMD EPYC).", "r²SCAN relaxation of the stack in the DFT code, 10 runs (373 atoms): 420 to 761 s each on 16 vCPUs (Intel Xeon)."]}